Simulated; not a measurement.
{"formula": "ZnV3(P2O7)2", "space_group": "P2_1/c", "property": "refractive index and optical absorption", "method": {"name": "r²SCAN+U by independent particles, moved to HSE06's gap, without excitons, local fields, phonons or spin–orbit coupling", "program": "dft", "known_error": "We have no test on magnets, and in our tests on 54 other crystals with direct gaps over 1.2 eV, it missed the refractive index measured below the gap by 3% on average."}, "notes": ["In a magnet one shift for all transitions is crude, and those within an ion's own shell, which colour many such crystals, are missing. Its magnetic order, with its orbitals, has less symmetry than the given structure, and so adds to any difference between polarisations. Domains, or warmth, would average that part out.", "The onsets share the error of HSE06's gap. In our tests on seven magnetic oxides of Ti or V, HSE06's gap was 0.9 to 2.2 eV wider than the measured one.", "The remaining notes are on the crystal's structure and ground state.", "In our tests on oxides, the gap in r²SCAN with a U missed measured ones by 0.5 eV on average, and was about as often too wide as too narrow.", "r²SCAN+U can choose the wrong magnetic order, or give one to a crystal that really has none."], "values": {"refractive_index_at_long_wavelengths": 1.78, "electronic_permittivity": 3.15, "refractive_index_at_589_nm": 1.8, "refractive_index_at_589_nm_by_polarisation": {"nearly perpendicular to the ab plane": 1.78, "at 6° from a": 1.81, "along b": 1.82}, "birefringence_at_long_wavelengths": 0.032, "birefringence_at_589_nm": 0.04, "abbe_number": null, "onset_of_direct_absorption_at_1_per_μm_eV": 3.24, "onset_above_band_gap_eV": 0.63, "onset_of_direct_absorption_at_10_per_μm_eV": 5.13, "direct_absorption_at_589_nm_per_μm": 0, "efficiency_of_an_ideal_solar_cell_0.5_μm_thick_by_direct_absorption_percent": 3.0}, "structure": {"cell": {"a": 7.238, "b": 7.34, "c": 9.751, "beta": 112.48}, "sites": [["Zn", "2a", 0, 0, 0], ["V", "2b", 0.5, 0, 0], ["V", "4e", 0.3211, 0.1361, 0.4845], ["P", "4e", 0.0815, 0.0911, 0.6971], ["P", "4e", 0.3538, 0.7063, 0.1817], ["O", "4e", 0.1326, 0.5556, 0.8303], ["O", "4e", 0.1276, 0.237, 0.6032], ["O", "4e", 0.1515, 0.6001, 0.1527], ["O", "4e", 0.2075, 0.1156, 0.8652], ["O", "4e", 0.2902, 0.6139, 0.5973], ["O", "4e", 0.47, 0.5896, 0.1137], ["O", "4e", 0.4585, 0.7158, 0.3489]], "relaxed_in": "r²SCAN+U (U = 1 eV on V)", "starting_structure": "a calculated one from the Materials Project"}, "ground_state": {"method": "r²SCAN+U", "program": "dft", "energy_above_hull_meV_per_atom": 71, "magnetic_order": "antiferromagnetic"}, "notes_on_the_results": {"notes": ["Every transition is moved up by 1.00 eV, which makes the least direct gap 2.64 eV, as in HSE06. The band gap in HSE06 is 2.61 eV, and without phonons nothing is absorbed between the two.", "The transition across r²SCAN+U's least direct gap is forbidden or nearly so: its Kane energy 2|p|²/m is under 0.01 eV. No transition at that point up to 3.0 eV higher has a mean Kane energy of 1 eV.", "Direct absorption that is under 1 per μm, but can still matter in a thick piece, begins at the least direct gap of 2.64 eV.", "The polarisations' onsets lie close together: their spread, from where one reaches 1 per μm to where all do, is 0.07 eV.", "Up to 10 eV, the mean ε₂, smoothed by 0.1 eV, has peaks of 0.27 at 3.6 eV, 0.29 at 4.4 eV, 0.84 at 5.2 eV and 0.66 at 6.4 eV.", "The mean index rises by 0.0237 from 656 to 486 nm, for an Abbe number of 33.9, which doesn't count, since the crystal absorbs at or near those wavelengths.", "Sunlight (AM1.5G) offers 4.9 mA/cm² above the band gap of 2.61 eV, of which a film 500 nm thick on a mirror, with no reflection at its front, absorbs 1.4. With only the radiative loss of a perfect absorber with that gap, a film's efficiency would be 3.0%."]}, "run_times": {"this_property": ["HSE06 single point with band energies (88 atoms, 6 k-points, bands at 1 k-point, spin-polarised): 2.3 min on 32 vCPUs (Intel Xeon).", "r²SCAN+U single point with independent-particle optics (88 atoms, 40 k-points, 593 bands, k·p interpolation between the k-points, spin-polarised): 8.0 min on 16 vCPUs (Intel Xeon).", "r²SCAN+U single point with independent-particle optics (88 atoms, 40 k-points, 1 k-point for the optics, 176 empty bands, spin-polarised): 16 min on 16 vCPUs (Intel Xeon).", "Together these used 7.6 vCPU-hours."]}}